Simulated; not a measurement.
{"formula": "YFe6Zn6", "space_group": "Immm", "property": "electric field gradients and quadrupole couplings", "method": {"name": "r²SCAN", "program": "dft", "known_error": "In our tests on 74 crystals, none a known magnet or with a U, 83 quadrupole couplings lay typically 10% from the measured ones, but small ones can be far off, and in four salts with nearly degenerate d orbitals Fe's Mössbauer splittings were mostly 1.6 to 3 times too large."}, "notes": ["The gradients are for atoms at rest. Vzz is the tensor's principal value of largest size. A coupling is the size of eQVzz/h, for the isotope's tabulated quadrupole moment Q (Stone, IAEA, INDC(NDS)-0833, 2021). A site's number counts its element's sites in the structure's order.", "The gradients are those of the magnetic state, whose order, uneven filling of the orbitals or slight distortion can give a site a gradient or an asymmetry that the structure's symmetry forbids. Where it makes a site's atoms differ, the largest is given. An NQR line leaves out the hyperfine field of that order, which would split it.", "The remaining notes are on the crystal's structure and ground state.", "r²SCAN puts the magnetic metals Cr, Fe and Co too low in energy beside many of their compounds, so one that has been made can seem unstable, most of all where that element is among its competing phases.", "r²SCAN can give a metal moments that are too large, or that the real one lacks, and can choose the wrong order."], "caution": "Some of these results are doubtful; see the notes after them.", "values": {"sites": {"Y": {"Vzz_1e21_V_per_m2": 2.73, "asymmetry": 0.3}, "Fe1": {"Vzz_1e21_V_per_m2": -10.6, "asymmetry": 0.31}, "Fe2": {"Vzz_1e21_V_per_m2": -9.82, "asymmetry": 0.37}, "Zn1": {"Vzz_1e21_V_per_m2": -6.91, "asymmetry": 0.33, "Vzz_axis": "along c", "isotope": "67Zn", "quadrupole_coupling_size_MHz": 20.4, "highest_NQR_line_MHz": 5.99}, "Zn2": {"Vzz_1e21_V_per_m2": -7.8, "asymmetry": 0.28, "Vzz_axis": "along c", "isotope": "67Zn", "quadrupole_coupling_size_MHz": 23.0, "highest_NQR_line_MHz": 6.8}, "Zn3": {"Vzz_1e21_V_per_m2": 5.01, "asymmetry": 0.72, "Vzz_axis": "along c (towards a neighbouring Zn)", "isotope": "67Zn", "quadrupole_coupling_size_MHz": 14.8, "highest_NQR_line_MHz": 4.09}}}, "structure": {"cell": {"a": 4.944, "b": 8.61, "c": 8.709}, "sites": [["Y", "2a", 0, 0, 0], ["Fe", "4j", 0.5, 0, 0.2315], ["Fe", "8k", 0.25, 0.25, 0.25], ["Zn", "4g", 0, 0.3506, 0], ["Zn", "4h", 0, 0.2935, 0.5], ["Zn", "4i", 0, 0, 0.3447]], "relaxed_in": "r²SCAN", "starting_structure": "a calculated one from the Alexandria database"}, "ground_state": {"method": "r²SCAN", "program": "dft", "energy_above_hull_meV_per_atom": 146, "magnetic_order": "antiferromagnetic"}, "notes_on_the_results": {"notes": ["At Y, Fe1 and Fe2, a coarser mesh of k-points may change the gradient by up to a quarter, or by 0.04 × 10²¹ V/m² where it is small."]}, "run_times": {"this_property": ["r²SCAN single point with electric field gradients, 2 runs (26 atoms, spin-polarised): 57 s (160 k-points) and 1.9 min (270 k-points) on 16 vCPUs (Intel Xeon)."]}}